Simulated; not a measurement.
{"formula": "CePtAl2", "space_group": "Cmcm", "property": "Bader charges", "method": {"name": "r²SCAN, with Bader's analysis of the density", "program": "our DFT code", "known_error": "In our tests on over 100 crystals, our DFT code's and VASP's mean charges of an element differed by 0.01 e in the median, and by about 0.3 e at most, in perchlorates, where our DFT code's match a calculation with all the electrons."}, "notes": ["A Bader charge is not an oxidation state: in a salt it's usually smaller, and in an alloy it also counts how the atoms share the space.", "Our own script averages the atoms' charges, and gives any maximum of the density on a bond between two like atoms of a non-metal or metalloid to those atoms.", "Electrons between the atoms, as in an electride, count as an atom's unless the density has a maximum there.", "The values leave out spin–orbit coupling.", "The remaining notes are on the crystal's structure and ground state.", "r²SCAN leaves the 4f electron of trivalent Ce at the Fermi level, which can make an insulator a metal. A partly filled 4f shell has several states in r²SCAN, and a calculation can end in one that is up to 0.1 eV per atom above the lowest.", "r²SCAN can give a metal moments that are too large, or that the real one lacks, and can choose the wrong order."], "caution": "The crystal's structure or ground state is in some doubt; see the notes after the results.", "values": {"mean_charges_e": {"Ce": 1.41, "Pt": -3.86, "Al": 1.23}, "mean_basin_volumes_Å3": {"Ce": 22.5, "Pt": 35.6, "Al": 12.5}}, "structure": {"cell": {"a": 4.223, "b": 11.124, "c": 7.067}, "sites": [["Ce", "4c", 0, 0.0572, 0.25], ["Pt", "4c", 0, 0.7824, 0.25], ["Al", "8f", 0, 0.3348, 0.0577]], "relaxed_in": "r²SCAN", "starting_structure": "a calculated one from the Materials Project"}, "ground_state": {"method": "r²SCAN", "program": "our DFT code", "energy_above_hull_meV_per_atom": 0, "magnetic_order": "antiferromagnetic", "kind_of_order_is_decided_in_this_method": false}, "notes_on_the_results": {"notes": ["The remaining notes are on the crystal's structure and ground state.", "The magnetic order is undecided, since the lowest states are too close to rank with confidence."]}, "run_times": {"this_property": ["Our DFT code, r²SCAN single point with Bader charges (16 atoms, 288 k-points, spin-polarised): 5.8 min on 16 vCPUs (AMD EPYC)."]}}